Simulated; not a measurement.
{"formula": "Sc14HfZr", "space_group": "Amm2", "property": "electric field gradients and quadrupole couplings", "method": {"name": "r²SCAN", "program": "dft", "known_error": "In our tests on 74 crystals, none a known magnet or with a U, 83 quadrupole couplings lay typically 10% from the measured ones, but small ones can be far off, and in four salts with nearly degenerate d orbitals Fe's Mössbauer splittings were mostly 1.6 to 3 times too large."}, "notes": ["The gradients are for atoms at rest. Vzz is the tensor's principal value of largest size. A coupling is the size of eQVzz/h, for the isotope's tabulated quadrupole moment Q (Stone, IAEA, INDC(NDS)-0833, 2021). A site's number counts its element's sites in the structure's order.", "Spin–orbit coupling is left out, which can move the gradients at and beside Hf. In our tests it moved some heavy elements' by next to nothing, and Bi's in Bi₂Se₃ by over half.", "The gradients are those of the magnetic state, whose order, uneven filling of the orbitals or slight distortion can give a site a gradient or an asymmetry that the structure's symmetry forbids. Where it makes a site's atoms differ, the largest is given. An NQR line leaves out the hyperfine field of that order, which would split it.", "The remaining notes are on the crystal's structure and ground state.", "r²SCAN can give a metal moments that are too large, or that the real one lacks, and can choose the wrong order."], "caution": "Some of these results are doubtful; see the notes after them.", "structure": {"cell": {"a": 10.518, "b": 6.556, "c": 11.404}, "sites": [["Sc", "2a", 0, 0, 0], ["Sc", "2a", 0, 0, 0.5], ["Sc", "4c", 0.2548, 0, 0.1649], ["Sc", "4c", 0.2563, 0, 0.6643], ["Sc", "4d", 0, 0.2501, 0.2495], ["Sc", "4e", 0.5, 0.2496, 0.2514], ["Sc", "8f", 0.2565, 0.2493, 0.4175], ["Hf", "2b", 0.5, 0, 0.4987], ["Zr", "2b", 0.5, 0, 0.9993]], "relaxed_in": "r²SCAN", "starting_structure": "a calculated one from the Alexandria database"}, "values": {"sites": {"Sc1": {"Vzz_1e21_V_per_m2": -0.18, "asymmetry": 0.16, "Vzz_axis": "along a", "isotope": "45Sc", "quadrupole_coupling_size_MHz": 0.973, "highest_NQR_line_MHz": 0.208}, "Sc2": {"Vzz_1e21_V_per_m2": -0.29, "asymmetry": 0.08, "Vzz_axis": "along a", "isotope": "45Sc", "quadrupole_coupling_size_MHz": 1.56, "highest_NQR_line_MHz": 0.334}, "Sc3": {"Vzz_1e21_V_per_m2": -0.68, "asymmetry": 0.45, "Vzz_axis": "at 31° to its shortest bond (to Zr)", "isotope": "45Sc", "quadrupole_coupling_size_MHz": 3.64, "highest_NQR_line_MHz": 0.764}, "Sc4": {"Vzz_1e21_V_per_m2": -0.74, "asymmetry": 0.23, "Vzz_axis": "at 30° to its shortest bond (to Hf)", "isotope": "45Sc", "quadrupole_coupling_size_MHz": 3.94, "highest_NQR_line_MHz": 0.839}, "Sc5": {"Vzz_1e21_V_per_m2": -0.27, "asymmetry": 0.25, "Vzz_axis": "along a", "isotope": "45Sc", "quadrupole_coupling_size_MHz": 1.42, "highest_NQR_line_MHz": 0.302}, "Sc6": {"Vzz_1e21_V_per_m2": 2.93, "asymmetry": 0.54, "Vzz_axis": "along a", "isotope": "45Sc", "quadrupole_coupling_size_MHz": 15.6, "highest_NQR_line_MHz": 3.24}, "Sc7": {"Vzz_1e21_V_per_m2": 0.58, "asymmetry": 0.64, "Vzz_axis": "at 78° to its shortest bond (to Hf)", "isotope": "45Sc", "quadrupole_coupling_size_MHz": 3.09, "highest_NQR_line_MHz": 0.634}, "Hf": {"Vzz_1e21_V_per_m2": 10.4, "asymmetry": 0.72, "isotope": "177Hf", "quadrupole_coupling_size_MHz": 846, "highest_NQR_line_MHz": 171}, "Zr": {"Vzz_1e21_V_per_m2": 4.84, "asymmetry": 0.66, "isotope": "91Zr", "quadrupole_coupling_size_MHz": 20.6, "highest_NQR_line_MHz": 5.76}}}, "ground_state": {"method": "r²SCAN", "program": "dft", "energy_above_hull_meV_per_atom": 12, "magnetic_order": "ferromagnetic", "kind_of_order_is_decided_in_this_method": false}, "notes_on_the_results": {"notes": ["At Hf and Zr, a coarser mesh of k-points may change the gradient by up to a quarter, or by 0.04 × 10²¹ V/m² where it is small.", "The remaining notes are on the crystal's structure and ground state.", "The magnetic order is undecided, since the lowest states are too close to rank with confidence."]}, "run_times": {"this_property": ["r²SCAN single point with electric field gradients, 2 runs (16 atoms, spin-polarised): 1.9 min (256 k-points) and 3.0 min (480 k-points) on 16 vCPUs (AMD EPYC)."]}}